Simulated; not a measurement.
{"formula": "V3W3Sn2", "space_group": "R32", "property": "optical response and colour of a metal", "method": {"name": "r²SCAN", "program": "dft", "known_error": "In our tests on 21 metals, its reflectance near 633 nm missed the measured one by 4 percentage points in the median, but by 19 to 28 in copper, TiN and AuAl₂, and in an earlier test by 38 in VN."}, "notes": ["The spectrum is that of independent particles, without local fields or spin–orbit coupling. The free electrons' damping isn't calculated, but taken as 0.1 eV. The transitions between bands are smeared by 0.1 eV, and their lifetimes, which would smooth peaks and dips, are left out.", "A reflectance is a flat surface's at normal incidence, and the colour is that of its mirror reflection in daylight. They and ε are means over polarisations. The film is free-standing and has that mean ε, and the sunlight is AM1.5G. The sphere is far smaller than the wavelength, and a value for a range is a mean over photon energy.", "The lowest plasmon is taken as the first energy at which ε₁ rises through zero with an ε₂ under 2, or under 5 if that zero is sharp. The strongest peak of energy loss can lie far higher. Over 8 eV ε₁ often grazes zero, so the plasmon can be many eV wide, and another zero could have counted. Its energy hasn't been tested against measurement.", "The remaining notes are on the crystal's structure and ground state.", "r²SCAN puts grey tin, the reference for Sn, about 0.1 eV per atom too far below white tin, the metal (against the real difference in Mehl et al., arXiv:2010.07168). So a metal's formation energy can be about 0.1 eV too high for each Sn atom, as our fit to measured intermetallics also finds, with a wide scatter. That changes its energy above the hull only where elemental Sn is a competing phase."], "structure": {"cell": {"a": 7.115, "c": 8.628}, "sites": [["V", "9d", 0.2625, 0, 0], ["W", "9e", 0.7583, 0, 0.5], ["Sn", "6c", 0, 0, 0.2343]], "relaxed_in": "r²SCAN", "starting_structure": "a guess, made by putting other elements into a structure that a learned potential had relaxed, and scaling its cell"}, "values": {"unscreened_plasma_energy_of_free_electrons_eV": 3.02, "polarisation_of_plasmon_and_onset": "none, as they are those of the mean ε", "lowest_plasmon_eV": 20.72, "interband_onset_eV": null, "reflectance_percent": {"450 nm": 58, "550 nm": 58, "633 nm": 61, "650 nm": 61}, "permittivity_at_633_nm": {"ε1": 2.3, "ε2": 33}, "interband_ε2": {"0.5 eV": 49, "0.75 eV": 45, "1 eV": 36, "1.25 eV": 37, "1.5 eV": 37, "2 eV": 32, "3 eV": 20, "5 eV": 8.7}, "colour_CIELAB": {"L*": 81, "a*": 1, "b*": 1, "C*": 1}, "sunlight_absorbed_by_an_opaque_piece_percent": 40, "daylight_through_a_10_nm_film_percent": 15, "width_of_hyperbolic_range_eV": 0.0, "absorption_of_a_small_sphere_in_water_um2_per_um3": {"400 to 700 nm": 10, "700 to 1350 nm": 3.1}, "mean_interband_ε2_from_800_to_2500_nm": 40}, "ground_state": {"method": "r²SCAN", "program": "dft", "energy_above_hull_meV_per_atom": 145, "magnetic_order": "none"}, "notes_on_the_results": {"notes": ["The free electrons' plasma energy is 3.02 eV (3.0 across c and 3.1 along c). The mean ε₁ first rises through zero at 0.51 eV, but with an ε₂ of 55 that is too damped to count as a plasmon. The lowest zero that is sharp, or has little loss, is the plasmon at 20.72 eV.", "The mean ε₂ of the transitions between bands is already over 1 at 0.3 eV, the lowest energy that is looked at, so no onset is given. A clear window, in which it stays under 1 just above the plasmon, is looked for only where the plasmon lies under 5 eV.", "The absorption of a small sphere of it in water has no strong, clear peak between 0.5 and 5 eV, but rises to 60 μm² per μm³ by 5 eV. The sphere's plasmon needs ε₁ near −3.5 and a small ε₂.", "From 2.22 eV to 2.38 eV, ε₁ is negative for one polarisation and positive for another, and that is the widest of several such stretches. But to count as hyperbolic it has to be larger in size than ε₂ in both, and no such range is 0.05 eV wide. Within that stretch it comes nearest at 2.28 eV, where ε is 2.4 + 27i across c and −0.55 + 29i along c."]}, "run_times": {"this_property": ["r²SCAN single point with independent-particle optics (8 atoms, 500 k-points, 127 bands, k·p interpolation between the k-points): 94 s on 4 vCPUs (AMD EPYC)."]}}